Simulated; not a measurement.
{"formula": "Mg2InUS6", "space_group": "R3", "property": "band gap", "method": {"name": "HSE06, without phonons or spin–orbit coupling", "program": "dft", "known_error": "We have no test on such magnets, and in our tests on four magnetic dioxides of actinides HSE06 missed the measured gap by 0.3 eV on average."}, "notes": ["The least direct gap is taken within one spin.", "HSE06's band edges were sought on its k-mesh, at points where the ground state's bands lie at or near their edges, and where its own levels pointed to a narrower gap. So a place that symmetry doesn't fix is usually taken from those bands, and is only rough.", "Spin–orbit coupling, which is left out, splits a partly filled f shell, and may change this gap markedly.", "Coordinates of k are in the reciprocal axes of the conventional cell.", "The remaining notes are on the crystal's structure and ground state.", "A partly filled 5f shell has several states in r²SCAN, and a calculation can end in one that is up to 0.1 eV per atom above the lowest, with another gap and another ranking of the magnetic orders.", "The ground state's moments on uranium are the spins alone, without the orbital moments that spin–orbit coupling brings. The real moments on uranium, and their order, may be quite different, or they may vanish.", "r²SCAN puts the filled 5f levels of uranium too high and the empty ones too low, so the real gap may be much wider than r²SCAN's.", "r²SCAN can choose the wrong magnetic order, or give one to a crystal that really has none."], "caution": "The crystal's structure or ground state is in some doubt; see the notes after the results.", "values": {"band_gap_eV": 2.22, "gap_type": "indirect", "valence_top_at": "near k = (0.2, 0, 0.5)", "conduction_bottom_at": "zone-boundary point k = (0, 0, 1.5)", "least_direct_gap_eV": 2.44, "least_direct_gap_at": "zone-boundary point k = (0, 0, 1.5)", "band_gap_with_spin_orbit_eV": null}, "structure": {"cell": {"a": 6.532, "c": 17.874}, "sites": [["Mg", "3a", 0, 0, 0], ["Mg", "3a", 0, 0, 0.495], ["In", "3a", 0, 0, 0.1952], ["U", "3a", 0, 0, 0.689], ["S", "9b", 0.0071, 0.694, 0.5945], ["S", "9b", 0.0234, 0.3575, 0.7626]], "relaxed_in": "r²SCAN", "starting_structure": "a calculated one from the Alexandria database"}, "ground_state": {"method": "r²SCAN", "program": "dft", "energy_above_hull_meV_per_atom": 66, "band_gap_eV": 1.1, "band_gap_with_spin_orbit_eV": 0.97, "magnetic_order": "ferromagnetic", "kind_of_order_is_decided_in_this_method": false}, "notes_on_the_results": {"notes": ["Both edges belong to the majority spin.", "HSE06 with spin–orbit coupling isn't set up here for magnets. The change that the coupling makes in r²SCAN would leave a gap of 2.10 eV, but what it does to this partly filled shell there needn't hold in HSE06.", "The remaining notes are on the crystal's structure and ground state.", "The magnetic order is undecided, since the lowest states are too close to rank with confidence.", "The gap depends on the order: in r²SCAN and on the same k-points, another state, with opposed spins and no net moment, has a gap that is 0.18 eV wider."]}, "run_times": {"this_property": ["HSE06 single point with band energies, 2 runs (10 atoms, 50 k-points, bands at 3 k-points, spin-polarised): 2.5 to 3.6 min each on 16 vCPUs (Intel Xeon).", "PBEsol+U single point, 2 runs (10 atoms, 16 k-points, spin-polarised): 16 to 20 s each on 4 vCPUs (Intel Xeon).", "PBEsol+U search for the lowest filling of the orbitals (10 atoms, 16 k-points, spin-polarised, light settings): 4.7 min on 4 vCPUs (Intel Xeon).", "Together these used 2.0 vCPU-hours."]}}